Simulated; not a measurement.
{"formula": "BaCuTeF", "space_group": "P4/nmm", "property": "the gap in a hybrid made for molecules, with unscreened exchange at long range", "method": {"name": "a long-range corrected hybrid, starting from the crystal as relaxed in r²SCAN", "program": "dft", "settings": {"hybrid": "LC-wPBE"}, "run_in": "LC-ωPBE", "as_run": ["The DFT code calculated the crystal as relaxed in r²SCAN, with no atom moved, in LC-ωPBE, which has no exact exchange at short range and 100% at long range, on PBE."], "in_general": "CAM-B3LYP (Yanai et al., 2004) and LC-ωPBE (Vydrov and Scuseria, 2006) lack a crystal's screening. Spin–orbit coupling and zero-point motion are left out. Allowing for those, in our tests CAM-B3LYP's gaps were 1 to 3 eV too wide in semiconductors and main-group oxides, and LC-ωPBE's 4 to 5, reaching 5 and 7 with partly filled d shells. CAM-B3LYP was within about 1 eV in alkali halides and alkaline-earth fluorides. The DFT code gives the levels and the moments. Our own scripts find the band edges, taking levels between the k-mesh's points from a like hybrid of shorter range.", "caveats": ["Spin–orbit coupling, which is left out, may narrow this gap. In our tests on 257 tellurides, pooled over methods from PBE and r²SCAN to hybrids and G₀W₀, it took 0.2 eV off the gap in the median, and up to 0.6."]}, "notes": ["The DFT code calculated the crystal as relaxed in r²SCAN, with no atom moved, in LC-ωPBE, which has no exact exchange at short range and 100% at long range, on PBE."], "values": {"band_gap_by_LC-ωPBE_in_eV": 6.23}, "structure": {"origin_choice": 2, "cell": {"a": 4.422, "c": 9.415}, "sites": [["Ba", "2c", 0.25, 0.25, 0.3433], ["Cu", "2a", 0.75, 0.25, 0], ["Te", "2c", 0.25, 0.25, 0.8401], ["F", "2b", 0.75, 0.25, 0.5]], "relaxed_in": "r²SCAN", "starting_structure": "a calculated one from the Materials Project"}, "notes_on_the_results": {"notes": ["Band gap (LC-ωPBE): 6.23 eV, direct, at Γ. Spin–orbit coupling, which is left out, may narrow this gap. In our tests on 257 tellurides, pooled over methods from PBE and r²SCAN to hybrids and G₀W₀, it took 0.2 eV off the gap in the median, and up to 0.6. r²SCAN's own gap is 1.23 eV, and direct."]}, "run_times": {"this_calculation": ["LC-ωPBE single point (8 atoms, 72 k-points): 37 s on 16 vCPUs (AMD EPYC)."]}}